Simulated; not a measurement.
{"property": "binding energies and charge levels of a defect pair", "host": "3C-SiC", "formula": "SiC", "space_group": "F-43m", "defect": "C on a site of Si next to P on a site of Si", "symbol": "C_Si–P_Si", "method": "The defects' values and the gaps are calculated by DFT, and not measured. The main ones are the hybrid HSE06's, with r²SCAN's beside them where those were obtained. The program is the DFT code, a plane-wave PAW code, at 420 eV, with one mean-value k-point in each supercell. In every functional the cell is held at r²SCAN's lattice, and the host's sites and the distances between them are r²SCAN's. At each charge r²SCAN relaxed many starts in the small cell (sites, bonds made or broken, spins and random moves), and the best of those in the main cell. HSE06 then relaxed the best few at the charges that might be stable, with further starts where a carrier might settle on one atom. In the main cell the lowest states' energies add r²SCAN's change from that k-point to a 2×2×2 mesh. Charged cells have Kumagai and Oba's correction (Phys. Rev. B 89, 195205), by our own code, with the static permittivity. Band edges are the perfect crystal's in the same functional, a hybrid's from a coarse mesh plus r²SCAN's change to a fine one, and they aren't shifted to the measured gap. As a check of the size, r²SCAN's lowest structures were relaxed again in the large cell. There is no spin–orbit coupling, dispersion term or vibrational energy. Each run's spin is collinear and fixed. Open shells with no net spin were tried only on dangling bonds in a covalent crystal, or where some moments had turned over by themselves. Holes on separate anions were mostly tried only with parallel spins, so their net spin is undecided.", "known_error": "Against 60 measured levels of pairs, most of them in Si and none a deep one in an oxide, this method's HSE06 missed by 0.09 eV on average and by at most 0.42, so close levels or spins may be in the wrong order, and 14 of the 60 came out metastable or at or beyond a band's edge. Against 18 measured binding energies HSE06 missed by 0.21 eV on average and by at most 0.74, nearly always binding too strongly. Other functionals' values weren't checked against measurements. Levels in wide-gap oxides and nitrides are probably less sure, since they move with the share of exact exchange. The large cell moved about 95% of r²SCAN's levels and bindings by 0.09 eV or less, though it tends to move a layered host's further. Searching 61 defects again, with three times the random moves, found a lower state in HSE06 for 5 of them, by 0.2 to 0.5 eV, and at 7 of 183 stable charges.", "definitions": "The two parts are nearest neighbours of their kinds of site, and an interstitial lies beside its partner or on an atom beside it. A binding energy is the separate parts' energy less the pair's, so it's positive where they attract. At a fixed charge the parts share it in the cheapest way that their counted states allow, which may leave a hole (h⁺) or an electron (e⁻) to the crystal. At a given Fermi level each has its own stable charge, and electrons come and go at that level. A neutral defect is the lowest of its neutral state and its charged ones with their carriers given to the crystal, at the band's edge or self-trapped. Each charge has the lowest sites, shape and spin that were found for it, so a level may join states on unlike sites. Levels are thermodynamic. Stable charges, structures and unlabelled values are HSE06's. A level at or just beyond an edge is of a localised state, and may lie inside the real gap, above all where HSE06's is too narrow. Another functional's values are for the same charges, from its own valence band, and may lie outside its own gap. They're left out where no such state was obtained in it, or its lowest isn't counted. A state isn't counted if a carrier has over 30% of its weight spread on the far half of the atoms, so shallow, hydrogen-like levels are missing, and such a donor or acceptor shows as charged across the gap. Nor is one in which the host breaks down at an extreme charge, by joining its anions with more holes than the parts bring or by further atoms leaving their sites, though most that have a milder charge's shape do count, as do most pairs with v_O at +2. Such states weren't searched in full. A state's energy is its cell's less the perfect cell's, with its electrons exchanged at the valence band's top and no reservoir for its atoms. Its nearest atoms are in Å from its middle. An atom's moment is the spin in its share of the cell, which can be a neighbour's dangling bond's. A small v is a vacancy.", "notes_with_values_in_HSE06_unless_they_name_another_method": [], "band_gap_eV": {"HSE06": 2.23, "r2SCAN": 1.71}, "binding_energies": {"at_fixed_charge": [{"reaction": "C_Si(0) + P_Si(+1) → C_Si–P_Si(+1)", "binding_eV": {"HSE06": 0.0, "r2SCAN": 0.01, "r2SCAN_in_the_large_cell": 0.01}}], "by_fermi_level_in_HSE06": [{"fermi_level": "the valence band's top", "reaction": "C_Si(0) + P_Si(+1) → C_Si–P_Si(+1)", "binding_eV": {"HSE06": 0.0}}, {"fermi_level": "mid-gap", "reaction": "C_Si(0) + P_Si(+1) → C_Si–P_Si(+1)", "binding_eV": {"HSE06": 0.0}}, {"fermi_level": "the conduction band's bottom", "reaction": "C_Si(0) + P_Si(+1) → C_Si–P_Si(+1)", "binding_eV": {"HSE06": 0.0}}], "between_neutral_defects_in_HSE06": {"binding_eV": {"HSE06": 0.0}, "with_their_carriers_in_the_crystal": ["C_Si–P_Si(+1)", "P_Si(+1)"]}, "further_apart_in_r2SCAN": {"charge": 1, "about": "Some pairings beyond nearest neighbours, on the nearest pair's kinds of site, each relaxed once at its spin, with no search. A negative energy means that it's bound more strongly.", "pairings": [{"sites_apart_Å": 4.36, "energy_above_the_nearest_pair_eV": {"r2SCAN": -0.01}}]}}, "stable_charges_in_HSE06": [1], "charge_transition_levels": [], "parts_alone": {"C_Si": {"stable_charges_in_HSE06": [0], "charge_transition_levels": []}, "P_Si": {"stable_charges_in_HSE06": [1], "charge_transition_levels": []}}, "states": [{"method": "HSE06, with r²SCAN's change to the finer mesh in its energy", "charge": 2, "stable_for_fermi_levels_eV": null, "net_spin_μB": 1, "structure": "One C lies 0.46 Å from a 4-fold site of Si, with 3 C at 1.52 to 1.53 Å. One P lies on a 4-fold site of Si, with 4 C at 1.78 to 1.81 Å. Those two atoms are 3.52 Å apart. Its largest moments, in μB, are 0.65 on C.", "energy_eV": {"HSE06": 269.168}, "of_which_Kumagai_Oba_correction_eV": 0.483}, {"method": "HSE06, with r²SCAN's change to the finer mesh in its energy", "charge": 1, "stable_for_fermi_levels_eV": [0.0, 2.23], "net_spin_μB": 0, "structure": "One C lies on a 4-fold site of Si, with 4 C at 1.66 to 1.70 Å. One P lies on a 4-fold site of Si, with 4 C at 1.81 to 1.87 Å. Those two atoms are 3.01 Å apart.", "energy_eV": {"HSE06": 268.606}, "of_which_Kumagai_Oba_correction_eV": 0.105, "nearest_atoms": ["C 0.00 1.07 1.07", "P 0.00 -1.07 -1.07", "C -0.94 0.11 2.03", "C -0.94 2.03 0.11", "C 0.98 2.02 2.02", "C 0.96 0.07 0.07", "C -1.03 -0.05 -2.15", "C -1.03 -2.15 -0.05", "C 1.07 -2.12 -2.12"]}], "search": {"charges_tried": [-1, 0, 1, 2, 3], "r2SCAN_relaxations_in_the_small_cell": 246, "r2SCAN_relaxations_in_the_main_cell": 14, "HSE06_relaxations": 3}, "host_crystal": {"lattice": "relaxed in r²SCAN", "primitive_cell_Å": ["2.1781 -2.1781 0.0000", "-2.1781 0.0000 -2.1781", "2.1781 2.1781 0.0000"], "atoms_Å": ["Si 0.0000 0.0000 0.0000", "C 1.0891 -1.0891 -1.0891"], "static_permittivity_in_r2SCAN_xx_yy_zz": [9.8, 9.8, 9.8], "supercells": {"small": {"atoms": 90, "nearest_image_Å": 10.2}, "main": {"atoms": 216, "nearest_image_Å": 13.1, "matrix": [[-3, 0, 3], [-3, 0, -3], [-3, -6, -3]], "k_point": [0.23, -0.23, -0.25]}, "large": {"atoms": 512, "nearest_image_Å": 17.4}}}, "run_times": ["search of many r²SCAN relaxations, four at a time, in the small cell, 8 runs (90 atoms): 317 to 890 s each on 16 vCPUs (AMD EPYC).", "r²SCAN relaxation, in the main cell, 16 runs: 47 to 176 s each on 8 vCPUs (AMD EPYC).", "HSE06 band edges, in the primitive cell (2 atoms): 6 s on 32 vCPUs (AMD EPYC).", "r²SCAN band edges, in the primitive cell, 2 runs (2 atoms): 4 to 17 s each on 32 vCPUs (AMD EPYC).", "HSE06 relaxation, in the main cell, 4 runs: 5 to 13 s each on one H100.", "r²SCAN single point, in the main cell on 2×2×2 k-points, 6 runs: 56 to 129 s each on 16 vCPUs (AMD EPYC).", "r²SCAN single point, in the main cell, 2 runs: 29 to 85 s each on 8 vCPUs (AMD EPYC).", "r²SCAN relaxation, in the large cell, 2 runs: 6 s each on one H100."]}